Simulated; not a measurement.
{"formula": "Sr2Co2O5", "space_group": "C2", "property": "band gap", "method": {"name": "HSE06, without phonons or spin–orbit coupling", "program": "dft", "known_error": "In our tests on 44 magnetic insulators of 3d metals, HSE06 missed the measured gap, mostly an edge of absorption, by 0.7 eV on average, and was usually too wide."}, "notes": ["HSE06's band edges were sought on its k-mesh, at points where the ground state's bands lie at or near their edges, and where its own levels pointed to a narrower gap. So a place that symmetry doesn't fix is usually taken from those bands, and is only rough.", "Excitations within a partly filled d shell can absorb light far below this gap.", "Coordinates of k are in the reciprocal axes of the conventional cell.", "The remaining notes are on the crystal's structure and ground state.", "r²SCAN+U can choose the wrong magnetic order, or give one to a crystal that really has none."], "caution": "The crystal's structure or ground state is in some doubt; see the notes after the results.", "structure": {"cell": {"a": 9.701, "b": 5.535, "c": 5.575, "beta": 123.34}, "sites": [["Sr", "2a", 0, 0, 0], ["Sr", "2b", 0, 0.4934, 0.5], ["Co", "4c", 0.2294, 0.5081, 0.2076], ["O", "2a", 0, 0.4942, 0], ["O", "4c", 0.1796, 0.1844, 0.4776], ["O", "4c", 0.2061, 0.7581, 0.9233]], "relaxed_in": "r²SCAN+U (U = 2.3 eV on Co)", "starting_structure": "a calculated one from the Alexandria database"}, "values": {"band_gap_eV": 3.5, "gap_type": "indirect", "valence_top_at": "near k = (0.34, 0.6, −0.39)", "conduction_bottom_at": "near k = (0.71, 0.15, 0.2)", "least_direct_gap_eV": 3.58, "least_direct_gap_at": "near k = (0.2, 0.63, −0.36)", "sizes_of_the_largest_moments_within_atomic_spheres_μB": {"Co": 2.78, "O": 0.25}}, "measured": ["Measured on SrCoO2.5 (Ima2): ordered moment 3.12 μB (for Co, give or take 0.13, the larger of two, on the octahedral site, at 10 K, by neutron diffraction, on a powder)."], "ground_state": {"method": "r²SCAN+U", "program": "dft", "energy_above_hull_meV_per_atom": 58, "band_gap_eV": 2.11, "magnetic_order": "antiferromagnetic"}, "notes_on_the_results": {"notes": ["The remaining notes are on the crystal's structure and ground state.", "Another structure of this formula, one from the Materials Project in space group Pnma, lies 57 meV per atom below the crystal."]}, "run_times": {"this_property": ["HSE06 single point with band energies (9 atoms, 60 k-points, bands at 8 k-points, spin-polarised): 58 s on 16 vCPUs (Intel Xeon)."]}}